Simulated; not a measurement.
{"formula": "CoNi4Rh4", "space_group": "I4/mmm", "property": "electric field gradients and quadrupole couplings", "method": {"name": "r²SCAN", "program": "our DFT code", "known_error": "In our tests on 74 crystals, none a known magnet or with a U, 83 quadrupole couplings lay typically 10% from the measured ones, but small ones can be far off, and in four salts with nearly degenerate d orbitals Fe's Mössbauer splittings were mostly 1.6 to 3 times too large."}, "notes": ["The gradients are for atoms at rest. Vzz is the tensor's principal value of largest size. A coupling is the size of eQVzz/h, for the isotope's tabulated quadrupole moment Q (Stone, IAEA, INDC(NDS)-0833, 2021).", "The gradient at Ni is less sure than the known error says. In our repeats of gradients over 0.3 × 10²¹ V/m² that passed our other checks, our DFT code's and VASP's sizes differed by over a quarter at 17 of 48 sites of Ni and 12 of 44 of Ir, against 4% of all others.", "The gradients are those of the magnetic state, whose order, uneven filling of the orbitals or slight distortion can give a site a gradient or an asymmetry that the structure's symmetry forbids. Where it makes a site's atoms differ, the largest is given. An NQR line leaves out the hyperfine field of that order, which would split it.", "The remaining notes are on the crystal's structure and ground state.", "r²SCAN puts the magnetic metals Cr, Fe and Co too low in energy beside many of their compounds, so one that has been made can seem unstable, most of all where that element is among its competing phases.", "r²SCAN can give a metal moments that are too large, or that the real one lacks, and can choose the wrong order."], "caution": "Some of these results are doubtful; see the notes after them.", "structure": {"cell": {"a": 7.723, "c": 3.692}, "sites": [["Co", "2a", 0, 0, 0], ["Ni", "8h", 0.3368, 0.3368, 0], ["Rh", "8i", 0.3246, 0, 0]], "relaxed_in": "r²SCAN", "starting_structure": "a calculated one from the Alexandria database"}, "values": {"sites": {"Co": {"Vzz_1e21_V_per_m2": -0.96, "asymmetry": 0.0, "Vzz_axis": "along c", "isotope": "59Co", "quadrupole_coupling_size_MHz": 9.75, "highest_NQR_line_MHz": 2.09}, "Ni": {"Vzz_1e21_V_per_m2": -0.59, "asymmetry": 0.31, "isotope": "61Ni", "quadrupole_coupling_size_MHz": 2.29, "highest_NQR_line_MHz": 1.16}, "Rh": {"Vzz_1e21_V_per_m2": -0.26, "asymmetry": 0.21}}}, "ground_state": {"method": "r²SCAN", "program": "our DFT code", "energy_above_hull_meV_per_atom": 22, "magnetic_order": "ferromagnetic"}, "notes_on_the_results": {"notes": ["By Löwdin's projections, Co's d orbitals hold 7.60 electrons, and dxy + dx²−y² − (dxz + dyz)/2 − dz² is −0.12, with z along the axis of Vzz. These counts move charge from anions to cations, so they compare only between sites with like neighbours, and to about 0.03 electron. A positive imbalance makes Vzz more positive, but uneven p orbitals, which aren't counted, often outweigh it.", "At Ni and Rh, a coarser mesh of k-points may change the gradient by up to a quarter, or by 0.04 × 10²¹ V/m² where it is small.", "The remaining notes are on the crystal's structure and ground state.", "The ground state leaves out spin–orbit coupling, which is strong on Rh, and can change or remove the moments, and with them the order and any gap."]}, "run_times": {"this_property": ["Our DFT code, r²SCAN single point with electric field gradients, 2 runs (9 atoms, spin-polarised): 70 s (2,187 k-points) and 1.8 min (3,993 k-points) on 16 vCPUs (AMD EPYC).", "Our DFT code, r²SCAN single point (9 atoms, 1,029 k-points, spin-polarised): 44 s on 16 vCPUs (AMD EPYC).", "Together these used 58 vCPU-minutes."]}}